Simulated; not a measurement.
{"formula": "Ag2SiS3", "space_group": "C2/c", "property": "band gap", "method": {"name": "HSE06, without phonons or spin–orbit coupling, but for the values that name the coupling", "program": "dft", "known_error": "In our tests on 80 compounds of Cu or Ag, HSE06 missed the measured gap by 0.35 eV on average, and was usually too narrow."}, "notes": ["Coordinates of k are in the reciprocal axes of the conventional cell."], "caution": "The crystal's structure or ground state is in some doubt; see the notes after the results.", "structure": {"cell": {"a": 11.406, "b": 7.126, "c": 6.339, "beta": 95.14}, "sites": [["Ag", "8f", 0.1649, 0.0137, 0.0044], ["Si", "4e", 0, 0.4207, 0.25], ["S", "4e", 0, 0.118, 0.25], ["S", "8f", 0.1236, 0.431, 0.9654]], "relaxed_in": "r²SCAN", "starting_structure": "a calculated one from the Alexandria database"}, "values": {"band_gap_eV": 2.05, "gap_type": "indirect, but nearly direct", "valence_top_at": "zone-boundary point k = (1, 0, 0)", "conduction_bottom_at": "Γ", "least_direct_gap_eV": 2.08, "least_direct_gap_at": "Γ", "band_gap_with_spin_orbit_eV": 2.05}, "ground_state": {"method": "r²SCAN", "program": "dft", "energy_above_hull_meV_per_atom": 108, "band_gap_eV": 1.41, "magnetic_order": "none"}, "notes_on_the_results": {"notes": ["Spin–orbit coupling doesn't change the gap in r²SCAN on this structure, and so is taken not to change HSE06's.", "The remaining notes are on the crystal's structure and ground state.", "Another structure of this formula, one from the Materials Project in space group P2_1/c, lies 105 meV per atom below the crystal."]}, "run_times": {"this_property": ["HSE06 single point with band energies (12 atoms, 75 k-points, bands at 2 k-points): 25 s on 16 vCPUs (AMD EPYC).", "r²SCAN+SOC single point with band energies (12 atoms, 48 k-points, with a search for the band edges over many further k-points): 13 s on 16 vCPUs (AMD EPYC).", "Together these used 10 vCPU-minutes.", "Of these, the runs added for a study of the band edges with spin–orbit coupling (methods run: r²SCAN+SOC) used 3.5 vCPU-minutes.", "A calculation may also rest on runs that weren't added for it."]}}